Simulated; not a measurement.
{"material": "amorphous SiO₂/largely crystalline HfO₂ with an oxide layer of 75% Y and 25% Mo", "family": "dipole layers between amorphous silica and largely crystalline hafnia", "design": {"dopant": "Y", "codopant": "Mo", "share": 25}, "added_cations_1e14_per_cm2": {"Mo": 1.81, "Y": 5.44}, "method": "Learned potentials made this structure. NEP89 quenched the two films, and PET-MAD relaxed them, and then, with every mass set to 25 u, melted the middle of the stack at 5000 K, held it at 3200 K for 4.5 ps, cooled it to 1400 K in 9 ps and then to 100 K, and relaxed it. r²SCAN at 500 eV (PAW, Γ point, dipole correction) then relaxed it for up to 12 steps, towards 0.12 eV/Å. Atoms tagged 0 stayed where the potentials put them, and those tagged 2 moved as one body. The undoped stacks' and crystalline oxides' values were calculated beforehand in the DFT code, with the same PAW files. A threshold shift is the vacuum step of a blank, which is the same stack with a layer of HfO₂, less this stack's.", "check_against_measurements": "This method missed its check: for six elements, differences between mean shifts were 0.32 V off, where 0.25 was allowed and predicting no change gives 0.44. That supports a large change's direction, and not its size. The other quantities are unchecked. No measured shift was compared for Mo. Measured with Y alone, in other stacks: −0.14 V for 0.1 nm of its oxide, and −0.22 V for 0.7 nm (Zheng et al., IEEE Transactions on Electron Devices, 2022).", "limits": "There is no silicon channel, gate metal or fixed charge, and the layer was put at the interface by hand. The potentials have no explicit long-range electrostatics. PET-MAD's energies favour large dipoles more than r²SCAN's do, so it probably exaggerates differences between layers. The slab's free faces can set its gap. The melt's height is fixed by an assumed volume for each oxide, which the added thickness mostly repeats.", "note": "This is one small glass. Its step scatters from glass to glass by 0.6 to 1.2 V, depending on the layer, so only the mean of many is a prediction. A state's shares are as the DFT code divides it among the atoms, and another division would give other shares.", "zero_of_the_shifts": "The blank only adds HfO₂ to HfO₂, which should shift nothing, yet its vacuum step lies 0.26 ± 0.05 V from that of the stack with no layer, for an unknown cause. So the zero of these shifts is unsure by about that much, and those from the blank were mostly more negative than the measured ones.", "threshold_shift_of_all_cells_V": {"mean": -0.419, "standard_error": 0.08, "cells": 128, "mean_from_the_stack_with_no_layer": -0.154}, "r2SCAN": {"vacuum_step_hafnia_less_silica_eV": 0.089, "slab_gap_eV": 2.247, "highest_filled_state_shares": {"O": 0.96, "Si": 0.0, "Hf": 0.04, "Y": 0.0, "Mo": 0.0}, "lowest_empty_state_shares": {"O": 0.39, "Si": 0.0, "Hf": 0.03, "Y": 0.02, "Mo": 0.56}, "threshold_shift_V": -1.485, "largest_force_left_eV_per_angstrom": 0.091, "dopants": {"Mo": {"effective_coordination_number": 3.99, "oxygen_bond_angstrom": 1.781, "share_of_its_oxygens_on_Si": 0.0, "share_of_its_oxygens_on_Hf": 0.62}, "Y": {"effective_coordination_number": 4.91, "oxygen_bond_angstrom": 2.237, "share_of_its_oxygens_on_Si": 0.29, "share_of_its_oxygens_on_Hf": 0.71}}, "Si_O_Si_bridges": 43, "oxygens_on_one_Si": 10, "O_O_bonds": 0}, "structure_from_the_learned_potentials": {"cell_angstrom": [10.5, 10.5, 30.0], "elements": "O O Si O Si O O O O O Si Si O O O O O O O Si O O Si O O O O O Si O O O O Si O Si O Si O O Si O O O Si O O O Si O Si Si Si Si Si O O O O O O O O O Si Si Si Si O Si O Si O O O Hf O O O O O O O Hf Hf O O O O O Hf Hf O O O O O O Hf Hf O O Hf O Hf O O Hf Hf O Hf Hf O O Hf O Hf O O Hf O O O O O O Hf O Hf O O Hf O O O Hf O Hf Hf O O Hf Hf O Y Mo O Y O O O O O Y Y O O O O O O Y O Mo Y O O", "tags": "11101100100001111100010011001010101110101001101101000000001100000111111121221212111222211121221111211111122112211222122221212222112211121122211211111111111111111111111", "positions_angstrom": [[3.651, 2.813, 15.964], [10.369, 4.626, 9.879], [1.359, 0.689, 9.539], [2.556, 7.418, 8.935], [2.824, 1.746, 15.147], [6.507, 0.949, 12.223], [2.048, 0.667, 8.108], [3.734, 3.728, 6.174], [1.114, 9.64, 10.083], [0.396, 8.59, 7.89], [4.088, 7.032, 8.584], [5.14, 9.681, 7.055], [4.251, 5.845, 7.497], [3.159, 1.798, 13.501], [5.39, 9.31, 13.118], [7.554, 3.652, 12.593], [0.164, 7.297, 10.142], [1.339, 5.798, 11.812], [7.866, 5.01, 7.785], [4.957, 4.532, 6.858], [5.914, 10.472, 8.257], [8.367, 10.426, 9.302], [1.022, 4.642, 8.748], [4.654, 8.32, 7.794], [8.768, 1.685, 11.15], [6.48, 9.25, 10.611], [7.579, 8.41, 8.086], [7.849, 2.363, 8.524], [7.228, 2.112, 13.102], [9.134, 9.117, 6.013], [2.105, 3.418, 11.81], [1.551, 3.405, 7.836], [7.215, 4.353, 10.131], [1.189, 8.236, 9.238], [8.034, 9.29, 12.807], [10.425, 5.901, 10.93], [4.077, 7.419, 12.12], [7.139, 3.821, 8.604], [6.863, 8.61, 20.194], [9.204, 5.132, 5.642], [2.536, 4.801, 11.212], [6.347, 9.361, 5.98], [3.873, 10.435, 6.382], [2.373, 4.944, 9.607], [6.607, 9.801, 12.186], [7.524, 7.031, 5.899], [4.103, 4.966, 11.499], [2.337, 1.202, 10.733], [2.306, 0.413, 6.524], [0.678, 1.556, 12.751], [7.704, 5.474, 6.236], [7.001, 9.549, 9.08], [0.225, 5.644, 6.03], [2.143, 3.384, 6.294], [7.676, 8.526, 6.46], [5.615, 3.677, 8.075], [6.231, 4.824, 5.83], [2.024, 1.841, 5.791], [5.05, 6.725, 9.823], [10.449, 1.452, 9.294], [0.423, 7.21, 5.574], [0.58, 5.734, 7.623], [1.295, 9.807, 5.858], [1.266, 4.502, 5.465], [0.193, 8.676, 6.298], [4.97, 6.328, 11.387], [7.584, 4.918, 11.585], [8.809, 1.468, 9.574], [9.006, 5.757, 11.697], [3.921, 8.6, 13.232], [2.617, 9.518, 12.976], [2.173, 1.875, 12.215], [9.042, 6.896, 22.7], [2.363, 3.714, 19.073], [7.292, 9.649, 24.474], [5.545, 8.36, 24.094], [1.387, 5.248, 16.05], [2.047, 4.376, 22.51], [3.82, 5.924, 20.841], [3.796, 1.966, 24.533], [5.241, 1.955, 19.688], [7.346, 0.525, 20.93], [7.93, 9.967, 16.146], [9.049, 3.118, 24.098], [0.294, 0.532, 23.0], [5.55, 4.368, 22.514], [0.298, 1.966, 24.527], [0.79, 7.249, 14.166], [2.097, 7.331, 19.005], [6.131, 3.16, 17.102], [9.043, 8.361, 24.093], [8.75, 8.03, 20.7], [3.79, 9.65, 24.468], [7.294, 7.209, 24.521], [3.604, 0.387, 20.978], [4.317, 8.592, 20.063], [5.81, 5.562, 18.836], [8.908, 6.722, 19.188], [7.294, 5.777, 22.994], [1.874, 9.176, 14.943], [8.969, 9.157, 18.751], [10.271, 3.03, 19.492], [5.535, 6.932, 20.301], [0.184, 0.795, 20.921], [7.487, 6.003, 17.289], [3.791, 7.211, 24.52], [3.794, 4.406, 24.466], [2.265, 9.077, 20.247], [10.231, 2.634, 14.272], [0.29, 9.652, 24.465], [3.793, 5.78, 22.994], [6.24, 3.494, 19.037], [0.63, 8.573, 16.515], [7.298, 1.964, 24.535], [3.795, 0.532, 23.006], [0.296, 4.407, 24.462], [0.122, 7.515, 18.18], [5.548, 9.619, 22.516], [2.045, 6.899, 22.696], [5.549, 3.115, 24.101], [2.047, 1.647, 22.712], [0.225, 8.373, 20.281], [5.544, 6.893, 22.704], [0.42, 5.475, 18.433], [2.042, 9.622, 22.51], [9.046, 4.372, 22.511], [2.047, 3.118, 24.096], [5.547, 1.643, 22.719], [9.145, 4.75, 20.002], [7.779, 3.217, 20.401], [9.045, 1.647, 22.714], [7.296, 0.53, 23.007], [0.304, 5.59, 20.943], [6.439, 6.013, 11.993], [5.936, 10.352, 18.256], [2.043, 8.363, 24.09], [0.063, 9.807, 14.116], [5.477, 10.469, 20.286], [0.293, 5.782, 22.988], [7.299, 4.405, 24.469], [9.038, 9.622, 22.514], [8.939, 1.542, 20.14], [2.024, 5.491, 19.905], [0.295, 7.211, 24.516], [9.262, 8.387, 15.004], [1.452, 5.594, 14.354], [8.606, 1.496, 13.797], [2.047, 1.802, 20.204], [3.111, 5.166, 14.003], [3.542, 8.01, 14.704], [6.599, 5.605, 15.657], [7.425, 6.145, 20.966], [6.736, 7.926, 17.559], [5.154, 4.087, 15.217], [7.637, 1.872, 16.292], [8.185, 4.379, 18.23], [8.24, 1.127, 18.309], [6.338, 2.424, 14.431], [9.416, 3.027, 16.038], [9.142, 6.919, 16.603], [1.271, 2.264, 15.436], [0.676, 3.58, 17.442], [0.146, 4.474, 13.717], [7.449, 9.522, 17.842], [9.792, 10.445, 12.183], [2.841, 0.229, 15.644], [1.976, 10.491, 19.03]]}, "structure_after_r2SCAN": {"cell_angstrom": [10.5, 10.5, 30.0], "elements": "O O Si O Si O O O O O Si Si O O O O O O O Si O O Si O O O O O Si O O O O Si O Si O Si O O Si O O O Si O O O Si O Si Si Si Si Si O O O O O O O O O Si Si Si Si O Si O Si O O O Hf O O O O O O O Hf Hf O O O O O Hf Hf O O O O O O Hf Hf O O Hf O Hf O O Hf Hf O Hf Hf O O Hf O Hf O O Hf O O O O O O Hf O Hf O O Hf O O O Hf O Hf Hf O O Hf Hf O Y Mo O Y O O O O O Y Y O O O O O O Y O Mo Y O O", "tags": "11101100100001111100010011001010101110101001101101000000001100000111111121221212111222211121221111211111122112211222122221212222112211121122211211111111111111111111111", "positions_angstrom": [[3.088, 2.89, 15.983], [10.331, 4.616, 9.841], [1.341, 0.679, 9.537], [2.556, 7.418, 8.935], [2.335, 1.764, 15.179], [6.344, 0.984, 11.956], [2.048, 0.667, 8.108], [3.734, 3.728, 6.174], [1.122, 9.632, 10.066], [0.396, 8.59, 7.89], [4.088, 7.032, 8.584], [5.14, 9.681, 7.055], [4.251, 5.845, 7.497], [2.843, 1.815, 13.57], [5.125, 9.459, 13.016], [7.552, 3.655, 12.571], [0.123, 7.3, 10.091], [1.236, 5.816, 11.788], [7.866, 5.01, 7.785], [4.957, 4.532, 6.858], [5.914, 10.472, 8.257], [8.346, 10.418, 9.4], [1.022, 4.642, 8.748], [4.654, 8.32, 7.794], [8.7, 1.788, 11.115], [6.357, 9.199, 10.541], [7.579, 8.41, 8.086], [7.849, 2.363, 8.524], [6.981, 2.118, 12.943], [9.134, 9.117, 6.013], [1.972, 3.425, 11.8], [1.551, 3.405, 7.836], [7.147, 4.351, 10.125], [1.189, 8.236, 9.238], [7.784, 9.314, 12.745], [10.351, 5.909, 10.873], [3.985, 7.439, 12.144], [7.139, 3.821, 8.604], [6.16, 8.657, 19.88], [9.204, 5.132, 5.642], [2.449, 4.809, 11.254], [6.347, 9.361, 5.98], [3.873, 10.435, 6.382], [2.346, 4.95, 9.635], [6.381, 9.834, 12.086], [7.524, 7.031, 5.899], [4.013, 4.971, 11.581], [2.259, 1.226, 10.749], [2.306, 0.413, 6.524], [0.422, 1.59, 12.643], [7.704, 5.474, 6.236], [7.001, 9.549, 9.08], [0.225, 5.644, 6.03], [2.143, 3.384, 6.294], [7.676, 8.526, 6.46], [5.615, 3.677, 8.075], [6.231, 4.824, 5.83], [2.024, 1.841, 5.791], [4.988, 6.693, 9.856], [10.417, 1.413, 9.277], [0.423, 7.21, 5.574], [0.58, 5.734, 7.623], [1.295, 9.807, 5.858], [1.266, 4.502, 5.465], [0.193, 8.676, 6.298], [4.878, 6.337, 11.433], [7.513, 4.938, 11.57], [8.788, 1.489, 9.57], [8.909, 5.814, 11.596], [3.695, 8.661, 13.205], [2.354, 9.507, 12.897], [1.951, 1.882, 12.221], [8.305, 6.951, 22.45], [1.669, 3.768, 18.906], [6.556, 9.704, 24.224], [4.808, 8.415, 23.844], [0.973, 5.288, 15.946], [1.31, 4.431, 22.261], [3.118, 5.98, 20.599], [3.06, 2.021, 24.283], [4.533, 2.006, 19.423], [6.627, 0.57, 20.675], [7.359, 10.023, 15.94], [8.312, 3.172, 23.849], [-0.443, 0.587, 22.75], [4.814, 4.423, 22.264], [-0.439, 2.021, 24.278], [0.543, 7.273, 14.037], [1.403, 7.379, 18.829], [5.577, 3.075, 16.843], [8.306, 8.416, 23.843], [8.04, 8.104, 20.454], [3.053, 9.705, 24.218], [6.557, 7.263, 24.271], [2.878, 0.436, 20.724], [3.616, 8.649, 19.799], [5.125, 5.609, 18.557], [8.217, 6.768, 18.953], [6.557, 5.832, 22.744], [1.534, 9.139, 14.879], [8.299, 9.185, 18.517], [9.569, 3.087, 19.287], [4.822, 6.973, 20.032], [-0.541, 0.835, 20.686], [6.854, 6.082, 17.038], [3.055, 7.265, 24.27], [3.057, 4.46, 24.216], [1.57, 9.142, 20.033], [9.81, 2.692, 14.079], [-0.447, 9.706, 24.215], [3.056, 5.834, 22.744], [5.545, 3.522, 18.748], [0.115, 8.596, 16.346], [6.562, 2.019, 24.285], [3.058, 0.587, 22.756], [-0.441, 4.462, 24.212], [-0.535, 7.569, 17.997], [4.811, 9.674, 22.266], [1.308, 6.954, 22.446], [4.812, 3.169, 23.851], [1.31, 1.701, 22.462], [-0.483, 8.42, 20.059], [4.807, 6.947, 22.454], [-0.254, 5.534, 18.216], [1.305, 9.677, 22.26], [8.31, 4.426, 22.261], [1.31, 3.173, 23.846], [4.811, 1.698, 22.469], [8.418, 4.808, 19.769], [7.044, 3.272, 20.136], [8.308, 1.702, 22.465], [6.559, 0.584, 22.757], [-0.434, 5.653, 20.705], [6.358, 6.005, 12.005], [5.289, 10.423, 18.005], [1.306, 8.417, 23.84], [-0.202, 9.806, 13.963], [4.764, 10.527, 20.014], [-0.443, 5.836, 22.739], [6.562, 4.46, 24.219], [8.302, 9.677, 22.264], [8.228, 1.599, 19.922], [1.314, 5.539, 19.726], [-0.442, 7.266, 24.266], [8.812, 8.566, 14.887], [1.13, 5.61, 14.257], [8.268, 1.413, 13.71], [1.309, 1.848, 19.982], [2.808, 5.186, 13.965], [3.313, 8.115, 14.684], [5.998, 5.563, 15.43], [6.693, 6.19, 20.707], [6.026, 7.99, 17.246], [4.627, 3.997, 14.998], [7.182, 1.91, 16.09], [7.514, 4.441, 17.965], [7.639, 1.157, 18.088], [5.952, 2.443, 14.144], [8.916, 3.147, 15.78], [8.52, 7.014, 16.364], [0.76, 2.261, 15.32], [0.061, 3.657, 17.272], [-0.142, 4.511, 13.548], [6.773, 9.547, 17.604], [9.585, 10.428, 12.074], [2.353, 0.244, 15.653], [1.232, 10.526, 18.801]]}, "run_times": ["melt and quench of 2 cells with the learned potential PET-MAD, 64 runs (167 atoms): 3,238 to 5,527 s each on 4 vCPUs (AMD EPYC, Intel Xeon).", "r²SCAN relaxation, 128 runs (167 atoms): 131 to 953 s each on 16 vCPUs (AMD EPYC, Intel Xeon).", "HSE06 single point, 4 runs (167 atoms): 482 to 805 s each on 16 vCPUs (AMD EPYC, Intel Xeon)."]}